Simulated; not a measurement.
{"subject": "A step of wet etching: the Si–O bond of Si(OH)₃–OSi(OH)₂F, attacked in water by H₃O⁺ (hydrolysis), with 3 further water molecules", "context": "The cluster is a free molecule that stands for one site of SiO₂, with no lattice to hold it. The etchant is met in acid baths. Clusters and etchants are crossed systematically, so this needn't be a workable etch, and one step's rate isn't a film's etch rate.", "cluster_smiles": "O[Si](O)(F)[O:2][Si:1](O)(O)O", "etchant_smiles": "[OH3+:3]", "numbered_atoms": "1 is the centre, 2 leaves it, and 3 or an atom like it attacks. Protons on N, O, S and halogens are free to move, so the names are of the starting forms.", "total_charge": 1, "method": {"search": "A learned potential (OrbMol-v2), with a correction for the solvent that we fitted to DFT, searched at random for the complexes, intermediates and saddles, with protons passing directly or by way of the other molecules. It kept only paths on which the named etchant breaks the named bond, though a water may bind the centre too, and which leave the cluster's other bonds whole. So an attack by another of the molecules, on another bond or on a capping group may be faster. Most of that search ran on a quicker network that we taught to copy the potential, which then refined the lowest. All structures are closed shells, so no path by way of radicals, or of the solid's own electrons and holes, was searched.", "structures_and_vibrations": "B3LYP-D4 in PySCF, in a C-PCM continuum of water with SMD's radii (but at least 2 Å for metals), then converged the lowest candidates, followed each saddle downhill to both its ends by relaxations in short steps, and gave the vibrations, by differences of its forces. Its basis is def2-SVP on H to F, and def2-TZVP on heavier atoms without the main groups' f functions, with diffuse functions on N, chalcogens and halogens. Every structure, vibration and energy here is from DFT or beyond. ", "energies": "Final energies are single points by PySCF, in the def2-TZVPD basis with density fitting, in SMD's continuum of water at 25 °C, with SMD18's radii for Br and I and at least 2 Å for each metal. Elements past Kr have def2's scalar-relativistic core potentials, and there is no other relativity, no spin–orbit coupling and no counterpoise correction. The second continuum is C-PCM, with 1.2 times the van der Waals radii (1.32 Å for H, and at least 2.4 Å for metals) and no surface tensions. The values in a vacuum are on the same structures. There most ions with two or more negative charges don't bind their last electrons, which only the basis holds in. CCSD(T) is a composite estimate of its basis limit in a vacuum, with ωB97M-V's solvation energy added: Hartree–Fock in quadruple zeta, MP2's correlation extrapolated from triple and quadruple zeta (both by PySCF), and Psi4's DLPNO-CCSD(T) less its local MP2 in triple zeta, with its normal cut-offs, but for a tight one on pairs and looser ones on triples. The bases are jun-cc-pV(n+d)Z for H, B to F and Al to Cl, cc-pwCVnZ for the d block, and aug-cc-pwCVnZ less its highest diffuse shell for the heavier p block, with core potentials from Cu on. The d block's outer cores and the heavier p block's d shells are correlated, and other cores are frozen. On 14 small reactions of ours, the local approximation was 0.014 eV (0.6% of their mean size) from canonical CCSD(T) on average, and at most 0.04 eV (3%), and bound every complex a little too weakly.", "charges_and_bond_orders": "Charges, Wiberg's bond orders (both in intrinsic atomic orbitals) and frontier levels are ωB97M-V's in SMD. Atoms are numbered by their lines in that point's own structure, and angles are in degrees.", "free_energies": "A free energy adds to each method's energy the zero-point and thermal terms of a rigid rotor and harmonic oscillator, with Grimme's free-rotor entropy for soft modes, at 1 mol/L. Each state is the lowest arrangement that was found for it, with no symmetry number or entropy of conformers, so values are for one bond. Changes of conformer and of hydrogen bonds, the moves of protons away from an intermediate's centre or within the reactants' and products' complexes, and a metal's uptake of water are all taken to be fast.", "barriers_and_rates": "The barrier is the largest rise in free energy along the path, from the separate reactants, their complex, or any intermediate that is reached before that rise's top. B3LYP-D4, with estimated thermal terms, judges which minima off the path are so reached. But where such a minimum seemed deep enough to raise the barrier, and its way in lay within about 30 kJ/mol of that top, ωB97M-V at 25 °C settles it for all methods. Every method's barrier is along the path that is lowest by ωB97M-V, which needn't be its own lowest. Rates are Eyring's, with no tunnelling or recrossing. The continuum is that of pure water at 25 °C at every temperature, which is a rough stand-in for a hot or concentrated bath, and its own entropy is counted in the energy. Bringing molecules together costs a gas's entropy here, so a barrier from the separate reactants probably grows too fast with temperature, by roughly 15 kJ/mol in 100 K, and these rates give no reliable activation energy."}, "known_errors": "These calculations missed their check against measurements, in every method. On 31 measured rates of molecules in water, ωB97M-V's barriers are 13 kJ/mol (17%) off on average, which is over a hundredfold in rate. It orders 49 of 53 clearly different pairs of molecules' rates rightly, but its differences are about as far off as the measured ones are large. Against 19 etch rates of Si, Ge and their compounds, each taken as one site's barrier, it's 27 kJ/mol (30%) off, and orders only 16 of 21 clear pairs rightly, so it doesn't predict selectivities. Its 22 activation energies are 30 kJ/mol (51%) too low on average. No molecule tested an oxidation, fluoride's attack on Si, or any bond of Si or Ge but Si–O, and nothing tested HfO₂, ZrO₂, a low-k film or any III–V compound but AlN. For Si–O bonds, ωB97M-V's barriers are 13 kJ/mol (19%) too high on average for four methylsiloxanes with H₃O⁺ and OH⁻, but 30 (30%) too low against six etch rates of silica. H₃O⁺ has to stay beside the bond, and one of its own few waters attacks, so its barrier is probably higher than in a bath. Water's own path also runs in such a bath, so a barrier above water's doesn't mean that this etchant slows the step. In our own tests, three new searches in place of the one, with an earlier and less thorough way of following them up, moved 102 barriers by 4 kJ/mol (6%) on average, 13 of them by over 10, and by at most 26. Converging and vibrating the structures again in a triple-zeta basis on every atom moved 21 smaller cases' barriers by 1.2 kJ/mol (1.4%) on average, and by at most 4. The forces leave out the grid's response. Adding it, on a finer grid, moved 34 structures' free energies by 0.3 kJ/mol on average (0.4% of a typical barrier), and by at most 3.", "separate_reactants": {"about": "The zero of every level is the cluster alone at 1 mol/L, and the etchant together with its waters at 1 mol/L, each in the continuum.", "cluster": {"centre": "Si2", "centre's_charge": 1.98, "centre's_neighbours": [{"atoms": "Si2–O5", "group": "O(Si), which leaves", "length_ang": 1.629, "bond_order": 0.68, "charge": -1.03, "hydrogen_bonds_accepted": 0}, {"atoms": "Si2–O1", "group": "OH", "length_ang": 1.629, "bond_order": 0.76, "charge": -0.91, "hydrogen_bonds_accepted": 0, "angle_from_the_leaving_atom": 112}, {"atoms": "Si2–O3", "group": "OH", "length_ang": 1.634, "bond_order": 0.76, "charge": -0.91, "hydrogen_bonds_accepted": 0, "angle_from_the_leaving_atom": 104}, {"atoms": "Si2–O4", "group": "OH", "length_ang": 1.628, "bond_order": 0.76, "charge": -0.91, "hydrogen_bonds_accepted": 0, "angle_from_the_leaving_atom": 111}], "highest_filled_eV": -11.588, "lowest_empty_eV": 0.46, "imaginary_modes_counted_as_real_per_cm": ["20i"]}, "etchant_with_its_waters": {"molecules": "H₃O⁺ + 3 H₂O", "highest_filled_eV": -12.24, "imaginary_modes_counted_as_real_per_cm": ["30i"]}}, "mechanism": "associative: the centre takes a new group, and the bond breaks afterwards", "lowest_path_found": [{"point": "the reactants' complex", "molecules": "Si₂H₅O₆F + H₃O⁺ + 3 H₂O", "energy_without_thermal_terms_by_ωB97M-V_kJ_per_mol": -54.6, "centre": "Si6", "centre's_charge": 1.98, "centre's_neighbours": [{"atoms": "Si6–O5", "group": "O(Si), which leaves", "length_ang": 1.627, "bond_order": 0.69, "charge": -1.02, "hydrogen_bonds_accepted": 0}, {"atoms": "Si6–O7", "group": "OH", "length_ang": 1.616, "bond_order": 0.79, "charge": -0.93, "hydrogen_bonds_accepted": 0, "angle_from_the_leaving_atom": 113}, {"atoms": "Si6–O8", "group": "OH", "length_ang": 1.625, "bond_order": 0.78, "charge": -0.91, "hydrogen_bonds_accepted": 0, "angle_from_the_leaving_atom": 105}, {"atoms": "Si6–O9", "group": "OH", "length_ang": 1.656, "bond_order": 0.69, "charge": -0.87, "hydrogen_bonds_accepted": 1, "angle_from_the_leaving_atom": 109}]}, {"point": "saddle 1", "what": "Between the two ends of its descents, Si6–O11 forms and H24 moves from O12 to O7.", "unstable_mode_per_cm": "155i", "that_mode_mostly_changes": ["Si6–O11"], "free_energy_at_25_C_kJ_per_mol": {"ωB97M-V": 65.5, "PBE0-D3(BJ)": 65.2, "r²SCAN-D4": 62.1, "LC-ωPBE-D3(BJ)": 69.0}, "energy_without_thermal_terms_by_ωB97M-V_kJ_per_mol": -6.0, "centre": "Si6", "centre's_charge": 1.94, "centre's_neighbours": [{"atoms": "Si6–O5", "group": "O(Si), which leaves", "length_ang": 1.622, "bond_order": 0.7, "charge": -1.02, "hydrogen_bonds_accepted": 0}, {"atoms": "Si6–O7", "group": "OH₂", "length_ang": 1.731, "bond_order": 0.55, "charge": -0.74, "hydrogen_bonds_accepted": 0, "angle_from_the_leaving_atom": 97}, {"atoms": "Si6–O8", "group": "OH", "length_ang": 1.629, "bond_order": 0.78, "charge": -0.9, "hydrogen_bonds_accepted": 0, "angle_from_the_leaving_atom": 119}, {"atoms": "Si6–O9", "group": "OH", "length_ang": 1.632, "bond_order": 0.77, "charge": -0.9, "hydrogen_bonds_accepted": 0, "angle_from_the_leaving_atom": 116}, {"atoms": "Si6–O11", "group": "OH₂", "length_ang": 2.349, "bond_order": 0.19, "charge": -0.74, "hydrogen_bonds_accepted": 0, "angle_from_the_leaving_atom": 85}], "other_changing_bonds": [{"atoms": "O7–H24", "length_ang": 1.053, "bond_order": 0.59}, {"atoms": "O12–H24", "length_ang": 1.451, "bond_order": 0.23}]}, {"point": "intermediate 1", "what": "an adduct", "molecules": "Si₂H₈O₇F⁺ + 3 H₂O", "free_energy_at_25_C_kJ_per_mol": {"ωB97M-V": 59.4, "PBE0-D3(BJ)": 59.3, "r²SCAN-D4": 56.7, "LC-ωPBE-D3(BJ)": 61.0}, "energy_without_thermal_terms_by_ωB97M-V_kJ_per_mol": -22.6, "centre": "Si6", "centre's_charge": 1.91, "centre's_neighbours": [{"atoms": "Si6–O5", "group": "O(Si), which leaves", "length_ang": 1.642, "bond_order": 0.66, "charge": -1.02, "hydrogen_bonds_accepted": 0}, {"atoms": "Si6–O7", "group": "OH₂", "length_ang": 1.909, "bond_order": 0.4, "charge": -0.7, "hydrogen_bonds_accepted": 0, "angle_from_the_leaving_atom": 87}, {"atoms": "Si6–O8", "group": "OH", "length_ang": 1.646, "bond_order": 0.75, "charge": -0.91, "hydrogen_bonds_accepted": 0, "angle_from_the_leaving_atom": 118}, {"atoms": "Si6–O9", "group": "OH", "length_ang": 1.644, "bond_order": 0.75, "charge": -0.91, "hydrogen_bonds_accepted": 0, "angle_from_the_leaving_atom": 118}, {"atoms": "Si6–O11", "group": "OH₂", "length_ang": 1.827, "bond_order": 0.45, "charge": -0.71, "hydrogen_bonds_accepted": 0, "angle_from_the_leaving_atom": 94}]}, {"point": "saddle 2", "what": "Between the two ends of its descents, H17 moves from O13 to O5 and H19 moves from O9 to O13.", "unstable_mode_per_cm": "454i", "that_mode_mostly_changes": ["O5–H17", "O13–H17"], "free_energy_at_25_C_kJ_per_mol": {"ωB97M-V": 84.8, "PBE0-D3(BJ)": 86.7, "r²SCAN-D4": 79.7, "LC-ωPBE-D3(BJ)": 87.1}, "energy_without_thermal_terms_by_ωB97M-V_kJ_per_mol": 17.9, "centre": "Si6", "centre's_charge": 1.89, "centre's_neighbours": [{"atoms": "Si6–O5", "group": "O(Si), which leaves", "length_ang": 1.825, "bond_order": 0.45, "charge": -0.92, "hydrogen_bonds_accepted": 1}, {"atoms": "Si6–O7", "group": "OH", "length_ang": 1.658, "bond_order": 0.71, "charge": -0.9, "hydrogen_bonds_accepted": 0, "angle_from_the_leaving_atom": 89}, {"atoms": "Si6–O8", "group": "OH", "length_ang": 1.64, "bond_order": 0.76, "charge": -0.93, "hydrogen_bonds_accepted": 0, "angle_from_the_leaving_atom": 96}, {"atoms": "Si6–O9", "group": "OH", "length_ang": 1.652, "bond_order": 0.73, "charge": -0.91, "hydrogen_bonds_accepted": 0, "angle_from_the_leaving_atom": 89}, {"atoms": "Si6–O11", "group": "OH₂", "length_ang": 1.924, "bond_order": 0.39, "charge": -0.7, "hydrogen_bonds_accepted": 0, "angle_from_the_leaving_atom": 177}], "other_changing_bonds": [{"atoms": "O5–H17", "length_ang": 1.215, "bond_order": 0.4}, {"atoms": "O13–H17", "length_ang": 1.201, "bond_order": 0.42}], "other_imaginary_modes_counted_as_real_per_cm": ["96i"]}, {"point": "intermediate 2", "what": "an adduct", "molecules": "Si₂H₈O₇F⁺ + 3 H₂O", "free_energy_at_25_C_kJ_per_mol": {"ωB97M-V": 84.6, "PBE0-D3(BJ)": 87.5, "r²SCAN-D4": 82.4, "LC-ωPBE-D3(BJ)": 86.9}, "energy_without_thermal_terms_by_ωB97M-V_kJ_per_mol": 14.7, "centre": "Si6", "centre's_charge": 1.9, "centre's_neighbours": [{"atoms": "Si6–O5", "group": "OH(Si), which leaves", "length_ang": 1.931, "bond_order": 0.37, "charge": -0.86, "hydrogen_bonds_accepted": 0}, {"atoms": "Si6–O7", "group": "OH", "length_ang": 1.653, "bond_order": 0.71, "charge": -0.9, "hydrogen_bonds_accepted": 0, "angle_from_the_leaving_atom": 85}, {"atoms": "Si6–O8", "group": "OH", "length_ang": 1.635, "bond_order": 0.77, "charge": -0.92, "hydrogen_bonds_accepted": 0, "angle_from_the_leaving_atom": 92}, {"atoms": "Si6–O9", "group": "OH", "length_ang": 1.645, "bond_order": 0.74, "charge": -0.91, "hydrogen_bonds_accepted": 0, "angle_from_the_leaving_atom": 90}, {"atoms": "Si6–O11", "group": "OH₂", "length_ang": 1.841, "bond_order": 0.44, "charge": -0.69, "hydrogen_bonds_accepted": 0, "angle_from_the_leaving_atom": 178}], "imaginary_modes_counted_as_real_per_cm": ["57i"]}, {"point": "saddle 3", "what": "Between the two ends of its descents, Si6–O5 breaks and H22 moves from O11 to O10.", "unstable_mode_per_cm": "442i", "that_mode_mostly_changes": ["O11–H22", "O10–H22"], "free_energy_at_25_C_kJ_per_mol": {"ωB97M-V": 88.9, "PBE0-D3(BJ)": 89.7, "r²SCAN-D4": 81.6, "LC-ωPBE-D3(BJ)": 89.9}, "energy_without_thermal_terms_by_ωB97M-V_kJ_per_mol": 18.9, "centre": "Si6", "centre's_charge": 1.9, "centre's_neighbours": [{"atoms": "Si6–O5", "group": "OH(Si), which leaves", "length_ang": 2.016, "bond_order": 0.32, "charge": -0.86, "hydrogen_bonds_accepted": 0}, {"atoms": "Si6–O7", "group": "OH", "length_ang": 1.666, "bond_order": 0.68, "charge": -0.88, "hydrogen_bonds_accepted": 0, "angle_from_the_leaving_atom": 79}, {"atoms": "Si6–O8", "group": "OH", "length_ang": 1.648, "bond_order": 0.74, "charge": -0.91, "hydrogen_bonds_accepted": 0, "angle_from_the_leaving_atom": 88}, {"atoms": "Si6–O9", "group": "OH", "length_ang": 1.64, "bond_order": 0.76, "charge": -0.9, "hydrogen_bonds_accepted": 0, "angle_from_the_leaving_atom": 90}, {"atoms": "Si6–O11", "group": "OH", "length_ang": 1.756, "bond_order": 0.53, "charge": -0.79, "hydrogen_bonds_accepted": 1, "angle_from_the_leaving_atom": 175}], "other_changing_bonds": [{"atoms": "O10–H22", "length_ang": 1.17, "bond_order": 0.46}, {"atoms": "O11–H22", "length_ang": 1.254, "bond_order": 0.38}], "other_imaginary_modes_counted_as_real_per_cm": ["110i"]}, {"point": "the products' complex", "molecules": "SiH₃O₃F + SiH₄O₄ + H₃O⁺ + 2 H₂O", "energy_without_thermal_terms_by_ωB97M-V_kJ_per_mol": -31.9, "centre": "Si6", "centre's_charge": 1.97, "centre's_neighbours": [{"atoms": "Si6–O5", "group": "OH(Si), which leaves", "length_ang": 3.63, "bond_order": 0, "charge": -0.91, "hydrogen_bonds_accepted": 1}, {"atoms": "Si6–O7", "group": "OH", "length_ang": 1.627, "bond_order": 0.78, "charge": -0.9, "hydrogen_bonds_accepted": 0}, {"atoms": "Si6–O8", "group": "OH", "length_ang": 1.642, "bond_order": 0.72, "charge": -0.88, "hydrogen_bonds_accepted": 1}, {"atoms": "Si6–O9", "group": "OH", "length_ang": 1.63, "bond_order": 0.74, "charge": -0.9, "hydrogen_bonds_accepted": 1}, {"atoms": "Si6–O10", "group": "OH", "length_ang": 1.638, "bond_order": 0.73, "charge": -0.89, "hydrogen_bonds_accepted": 1}]}], "barrier": {"range_over_the_methods_kJ_per_mol": 10.7, "that_range_as_percent_of_ωB97M-V's_barrier": 12, "by_ωB97M-V_it_runs": "from the separate reactants to saddle 3", "its_parts_by_ωB97M-V_kJ_per_mol": {"energy_in_a_vacuum": 28.0, "the_continuum": -9.1, "zero_point_energy": 7.5, "thermal_enthalpy": -6.6, "minus_T_times_entropy": 69.0}, "the_same_rise_by_the_structures'_B3LYP-D4_kJ_per_mol": 98.4}, "rates": [{"celsius": 25, "barrier_by_ωB97M-V_kJ_per_mol": 88.9, "log10_of_the_rate_per_second_with_1_mol_per_L_of_etchant": {"ωB97M-V": -2.8, "PBE0-D3(BJ)": -2.9, "r²SCAN-D4": -1.6, "LC-ωPBE-D3(BJ)": -3.0, "ωB97M-V in C-PCM": -3.5}, "log10_of_the_dilute_rate_constant_from_the_separate_reactants_by_ωB97M-V_L_per_mol_s": -2.8}, {"celsius": 80, "barrier_by_ωB97M-V_kJ_per_mol": 101.1, "log10_of_the_rate_per_second_with_1_mol_per_L_of_etchant": {"ωB97M-V": -2.1, "PBE0-D3(BJ)": -2.2, "r²SCAN-D4": -1.0, "LC-ωPBE-D3(BJ)": -2.2, "ωB97M-V in C-PCM": -2.7}}, {"celsius": 160, "barrier_by_ωB97M-V_kJ_per_mol": 118.8, "log10_of_the_rate_per_second_with_1_mol_per_L_of_etchant": {"ωB97M-V": -1.4, "PBE0-D3(BJ)": -1.5, "r²SCAN-D4": -0.5, "LC-ωPBE-D3(BJ)": -1.5, "ωB97M-V in C-PCM": -1.9}}], "another_path": {"mechanism": "associative: the centre takes a new group, and the bond breaks afterwards", "points": ["the reactants' complex", {"point": "saddle 4", "what": "Between the two ends of its descents, Si6–O10 forms.", "unstable_mode_per_cm": "163i", "that_mode_mostly_changes": ["Si6–O10"], "free_energy_at_25_C_kJ_per_mol": {"ωB97M-V": 75.7, "PBE0-D3(BJ)": 74.2, "r²SCAN-D4": 70.8, "LC-ωPBE-D3(BJ)": 80.5}, "energy_without_thermal_terms_by_ωB97M-V_kJ_per_mol": -3.5, "note": "By ωB97M-V, with the thermal terms, it lies under a neighbouring minimum, and so is no barrier from that side.", "centre": "Si6", "centre's_charge": 1.93, "centre's_neighbours": [{"atoms": "Si6–O5", "group": "O(Si), which leaves", "length_ang": 1.632, "bond_order": 0.67, "charge": -1.01, "hydrogen_bonds_accepted": 0}, {"atoms": "Si6–O7", "group": "OH", "length_ang": 1.65, "bond_order": 0.73, "charge": -0.88, "hydrogen_bonds_accepted": 1, "angle_from_the_leaving_atom": 115}, {"atoms": "Si6–O8", "group": "OH", "length_ang": 1.64, "bond_order": 0.76, "charge": -0.9, "hydrogen_bonds_accepted": 0, "angle_from_the_leaving_atom": 117}, {"atoms": "Si6–O9", "group": "OH", "length_ang": 1.701, "bond_order": 0.63, "charge": -0.86, "hydrogen_bonds_accepted": 1, "angle_from_the_leaving_atom": 97}, {"atoms": "Si6–O10", "group": "OH₂", "length_ang": 2.274, "bond_order": 0.22, "charge": -0.74, "hydrogen_bonds_accepted": 0, "angle_from_the_leaving_atom": 84}], "other_imaginary_modes_counted_as_real_per_cm": ["5i"]}, {"point": "intermediate 3", "what": "an adduct", "molecules": "Si₂H₇O₇F + H₃O⁺ + 2 H₂O", "free_energy_at_25_C_kJ_per_mol": {"ωB97M-V": 76.7, "PBE0-D3(BJ)": 72.4, "r²SCAN-D4": 68.2, "LC-ωPBE-D3(BJ)": 78.2}, "energy_without_thermal_terms_by_ωB97M-V_kJ_per_mol": -8.6, "centre": "Si6", "centre's_charge": 1.91, "centre's_neighbours": [{"atoms": "Si6–O5", "group": "O(Si), which leaves", "length_ang": 1.647, "bond_order": 0.64, "charge": -1.02, "hydrogen_bonds_accepted": 0}, {"atoms": "Si6–O7", "group": "OH", "length_ang": 1.666, "bond_order": 0.7, "charge": -0.88, "hydrogen_bonds_accepted": 1, "angle_from_the_leaving_atom": 116}, {"atoms": "Si6–O8", "group": "OH", "length_ang": 1.654, "bond_order": 0.74, "charge": -0.91, "hydrogen_bonds_accepted": 0, "angle_from_the_leaving_atom": 119}, {"atoms": "Si6–O9", "group": "OH", "length_ang": 1.742, "bond_order": 0.57, "charge": -0.85, "hydrogen_bonds_accepted": 1, "angle_from_the_leaving_atom": 93}, {"atoms": "Si6–O10", "group": "OH₂", "length_ang": 1.973, "bond_order": 0.36, "charge": -0.7, "hydrogen_bonds_accepted": 0, "angle_from_the_leaving_atom": 88}]}, {"point": "saddle 5", "what": "Between the two ends of its descents, H27 moves from O7 to O13.", "unstable_mode_per_cm": "223i", "that_mode_mostly_changes": ["O7–H27", "O13–H27"], "free_energy_at_25_C_kJ_per_mol": {"ωB97M-V": 105.1, "PBE0-D3(BJ)": 98.5, "r²SCAN-D4": 90.3, "LC-ωPBE-D3(BJ)": 102.7}, "energy_without_thermal_terms_by_ωB97M-V_kJ_per_mol": 20.3, "note": "By ωB97M-V, with the thermal terms, it lies under a neighbouring minimum, and so is no barrier from that side.", "centre": "Si6", "centre's_charge": 1.89, "centre's_neighbours": [{"atoms": "Si6–O5", "group": "O(Si), which leaves", "length_ang": 1.742, "bond_order": 0.54, "charge": -1.04, "hydrogen_bonds_accepted": 0}, {"atoms": "Si6–O7", "group": "OH", "length_ang": 1.726, "bond_order": 0.59, "charge": -0.77, "hydrogen_bonds_accepted": 1, "angle_from_the_leaving_atom": 87}, {"atoms": "Si6–O8", "group": "OH", "length_ang": 1.729, "bond_order": 0.63, "charge": -0.95, "hydrogen_bonds_accepted": 0, "angle_from_the_leaving_atom": 174}, {"atoms": "Si6–O9", "group": "OH", "length_ang": 1.708, "bond_order": 0.63, "charge": -0.84, "hydrogen_bonds_accepted": 1, "angle_from_the_leaving_atom": 88}, {"atoms": "Si6–O10", "group": "OH", "length_ang": 1.702, "bond_order": 0.65, "charge": -0.87, "hydrogen_bonds_accepted": 2, "angle_from_the_leaving_atom": 90}], "other_changing_bonds": [{"atoms": "O7–H27", "length_ang": 1.252, "bond_order": 0.37}, {"atoms": "O13–H27", "length_ang": 1.163, "bond_order": 0.46}]}, {"point": "intermediate 4", "what": "an adduct", "molecules": "Si₂H₆O₇F⁻ + 2 H₃O⁺ + H₂O", "free_energy_at_25_C_kJ_per_mol": {"ωB97M-V": 105.9, "PBE0-D3(BJ)": 98.1, "r²SCAN-D4": 93.3, "LC-ωPBE-D3(BJ)": 104.7}, "energy_without_thermal_terms_by_ωB97M-V_kJ_per_mol": 15.6, "centre": "Si6", "centre's_charge": 1.89, "centre's_neighbours": [{"atoms": "Si6–O5", "group": "O(Si), which leaves", "length_ang": 1.757, "bond_order": 0.52, "charge": -1.03, "hydrogen_bonds_accepted": 0}, {"atoms": "Si6–O7", "group": "OH", "length_ang": 1.717, "bond_order": 0.6, "charge": -0.83, "hydrogen_bonds_accepted": 1, "angle_from_the_leaving_atom": 88}, {"atoms": "Si6–O8", "group": "OH", "length_ang": 1.677, "bond_order": 0.71, "charge": -0.92, "hydrogen_bonds_accepted": 0, "angle_from_the_leaving_atom": 91}, {"atoms": "Si6–O9", "group": "OH", "length_ang": 1.713, "bond_order": 0.61, "charge": -0.83, "hydrogen_bonds_accepted": 1, "angle_from_the_leaving_atom": 88}, {"atoms": "Si6–O10", "group": "OH", "length_ang": 1.737, "bond_order": 0.6, "charge": -0.96, "hydrogen_bonds_accepted": 0, "angle_from_the_leaving_atom": 176}]}, {"point": "saddle 6", "what": "Between the two ends of its descents, Si6–O5 breaks and H20 moves from O12 to O5.", "unstable_mode_per_cm": "399i", "that_mode_mostly_changes": ["O5–H20", "O12–H20"], "free_energy_at_25_C_kJ_per_mol": {"ωB97M-V": 104.1, "PBE0-D3(BJ)": 100.4, "r²SCAN-D4": 93.5, "LC-ωPBE-D3(BJ)": 105.0}, "energy_without_thermal_terms_by_ωB97M-V_kJ_per_mol": 22.8, "note": "By ωB97M-V, with the thermal terms, it lies under a neighbouring minimum, and so is no barrier from that side.", "centre": "Si6", "centre's_charge": 1.89, "centre's_neighbours": [{"atoms": "Si6–O5", "group": "O(Si), which leaves", "length_ang": 1.969, "bond_order": 0.35, "charge": -0.94, "hydrogen_bonds_accepted": 1}, {"atoms": "Si6–O7", "group": "OH", "length_ang": 1.662, "bond_order": 0.73, "charge": -0.91, "hydrogen_bonds_accepted": 0, "angle_from_the_leaving_atom": 87}, {"atoms": "Si6–O8", "group": "OH", "length_ang": 1.706, "bond_order": 0.65, "charge": -0.95, "hydrogen_bonds_accepted": 0, "angle_from_the_leaving_atom": 176}, {"atoms": "Si6–O9", "group": "OH", "length_ang": 1.673, "bond_order": 0.69, "charge": -0.9, "hydrogen_bonds_accepted": 0, "angle_from_the_leaving_atom": 84}, {"atoms": "Si6–O13", "group": "OH", "length_ang": 1.696, "bond_order": 0.63, "charge": -0.84, "hydrogen_bonds_accepted": 1, "angle_from_the_leaving_atom": 83}], "other_changing_bonds": [{"atoms": "O5–H20", "length_ang": 1.251, "bond_order": 0.37}, {"atoms": "O12–H20", "length_ang": 1.167, "bond_order": 0.46}]}, "the products' complex"], "barrier_at_25_C_kJ_per_mol": {"ωB97M-V": 105.9, "PBE0-D3(BJ)": 100.4, "r²SCAN-D4": 93.5, "LC-ωPBE-D3(BJ)": 105.0, "ωB97M-V in C-PCM": 112.7}}, "net_reaction": {"about": "That bond's reaction with the neutral reagent, between separate molecules in the continuum with no explicit water, each at 1 mol/L but for water, which is pure. Against eight measured equilibria, ωB97M-V's net reactions are 28 kJ/mol (109%) too favourable for the four in which HF replaces a borate's OH, and 6 (47%) off on average for the rest.", "smiles": "O + O[Si](O)(O)O[Si](O)(O)F >> O[Si](O)(O)F + O[Si](O)(O)O", "free_energy_at_25_C_kJ_per_mol": {"ωB97M-V": 1.9, "PBE0-D3(BJ)": 2.2, "r²SCAN-D4": 1.5, "LC-ωPBE-D3(BJ)": 3.6, "CCSD(T)": 3.9}, "energy_without_thermal_terms_by_ωB97M-V_kJ_per_mol": 19.5}, "other_saddles_or_held_points": {"about": "These are the structures' own B3LYP-D4 energies, with no thermal terms, above the reactants' complex. None is on the paths above.", "list": [{"between": ["intermediate 3", "intermediate 2"], "is_a_saddle": true, "energy_kJ_per_mol": 101.3, "changing_bonds_ang": ["O–H 1.22", "O–H 1.19"]}, {"between": ["the products' complex", "intermediate 3"], "is_a_saddle": true, "energy_kJ_per_mol": 115.2, "changing_bonds_ang": ["O–Si 1.88", "O–H 1.33", "O–H 1.82", "O–H 1.11"]}]}, "starts_in_the_search": 9038, "doubts": ["Some of these results are doubtful; see the notes after them."], "series": ["Si(OH)₃ bound to another Si through O, in which what changes is the group that leaves", "Si(OH)₃–OSi(OH)₂F with each etchant"], "structures_ang": {"the separate cluster": ["O -1.373 -2.008 1.056", "Si -1.193 -0.834 -0.059", "O -0.459 -1.336 -1.431", "O -2.723 -0.322 -0.278", "O -0.245 0.373 0.488", "Si 1.176 1.127 0.499", "O 1.483 1.993 -0.837", "O 2.341 0.025 0.709", "F 1.125 2.130 1.755", "H -0.593 -2.498 1.358", "H -0.848 -2.066 -1.935", "H -2.898 0.391 -0.910", "H 0.929 2.752 -1.075", "H 3.277 0.275 0.660"], "the reactants' complex": ["O -2.096 1.329 -0.806", "Si -0.976 2.220 -0.076", "O -0.985 1.908 1.527", "F -1.394 3.748 -0.323", "O 0.511 2.073 -0.688", "Si 1.768 1.143 -1.136", "O 2.475 0.393 0.109", "O 2.802 2.171 -1.854", "O 1.228 -0.041 -2.159", "O -1.153 -0.813 2.214", "O 1.183 -1.743 1.212", "O 0.107 -2.181 -1.074", "O -2.155 -1.307 -0.246", "H -2.163 0.350 -0.651", "H -0.323 2.324 2.102", "H 2.042 -0.376 0.558", "H 3.643 1.837 -2.199", "H 0.796 0.214 -2.991", "H -1.533 -1.020 3.082", "H -1.135 0.167 2.146", "H -1.963 -1.258 0.727", "H 1.656 -2.398 1.749", "H 0.389 -1.452 1.732", "H 0.591 -2.164 -0.170", "H 0.514 -1.419 -1.590", "H -0.852 -1.896 -0.843", "H -2.978 -1.811 -0.352"], "saddle 1": ["O -0.483 0.183 3.006", "Si -1.088 -0.730 1.801", "O -2.544 -0.208 1.361", "F -1.196 -2.250 2.315", "O 0.010 -0.729 0.627", "Si 0.658 -0.243 -0.778", "O 1.807 0.871 -0.120", "O -0.155 0.832 -1.691", "O 1.647 -1.318 -1.507", "O -3.488 -1.256 -0.913", "O -0.892 -1.706 -1.763", "O 1.901 1.422 2.321", "O 2.900 2.708 -1.492", "H -0.993 0.371 3.809", "H -2.972 -0.581 0.544", "H 2.242 1.610 -0.693", "H -0.786 0.484 -2.339", "H 2.596 -1.216 -1.334", "H 1.095 1.023 2.723", "H -4.063 -2.032 -0.811", "H -3.979 -0.646 -1.488", "H -1.835 -1.610 -1.487", "H -0.665 -2.635 -1.601", "H 1.864 1.095 0.908", "H 2.653 0.989 2.757", "H 3.519 2.356 -2.153", "H 2.248 3.215 -2.003"], "intermediate 1": ["O -0.006 0.884 2.890", "Si -0.567 -0.162 1.773", "O -2.118 0.126 1.447", "F -0.427 -1.650 2.372", "O 0.421 -0.068 0.516", "Si 0.761 0.187 -1.070", "O 2.094 1.425 -0.489", "O -0.076 1.358 -1.869", "O 1.926 -0.739 -1.768", "O -2.984 -0.421 -1.070", "O -0.471 -1.019 -1.673", "O 1.722 2.720 1.692", "O -0.215 -3.434 -0.787", "H -0.503 1.074 3.701", "H -2.506 -0.089 0.561", "H 2.537 1.995 -1.140", "H 0.206 2.275 -1.741", "H 2.844 -0.501 -1.574", "H 1.148 2.153 2.254", "H -3.612 -1.156 -1.169", "H -3.387 0.333 -1.531", "H -1.436 -0.784 -1.547", "H -0.350 -1.977 -1.354", "H 1.956 1.962 0.378", "H 2.548 2.826 2.189", "H -0.049 -3.411 0.170", "H 0.546 -3.908 -1.161"], "saddle 2": ["O -0.173 2.262 -2.260", "Si 0.535 2.211 -0.805", "O 2.131 2.007 -0.910", "F 0.204 3.642 -0.154", "O -0.139 1.135 0.248", "Si -0.163 -0.685 0.106", "O 0.016 -0.520 -1.534", "O 1.158 -0.948 1.040", "O -1.674 -0.685 0.774", "O -1.901 -3.630 -1.767", "O -0.274 -2.600 -0.042", "O 3.022 1.061 1.448", "O -1.527 1.889 2.075", "H -0.287 1.395 -2.686", "H 2.595 1.716 -0.083", "H 0.201 -1.313 -2.058", "H -0.829 1.555 1.156", "H -2.041 -1.544 1.026", "H -2.206 1.191 2.152", "H 1.747 -0.192 1.259", "H -2.716 -3.963 -1.356", "H 0.569 -3.082 -0.078", "H -0.913 -3.018 -0.715", "H 2.950 1.679 2.194", "H 3.914 0.684 1.512", "H -2.000 2.714 1.861", "H -2.199 -2.961 -2.405"], "intermediate 2": ["O -0.413 2.187 -2.324", "Si 0.217 2.248 -0.839", "O 1.827 2.275 -0.821", "F -0.366 3.610 -0.224", "O -0.357 1.078 0.194", "Si -0.177 -0.834 -0.009", "O 0.302 -0.481 -1.551", "O 0.945 -0.917 1.177", "O -1.777 -1.030 0.318", "O -1.532 -3.878 -1.898", "O -0.069 -2.661 -0.208", "O 2.624 1.253 1.548", "O -1.184 1.808 2.439", "H -0.297 1.346 -2.797", "H 2.260 1.958 0.015", "H 0.605 -1.203 -2.120", "H -0.719 1.383 1.136", "H -2.320 -0.229 0.346", "H -0.933 1.165 3.123", "H 1.476 -0.114 1.386", "H -2.415 -4.070 -1.540", "H -0.666 -3.151 -0.890", "H 0.812 -3.071 -0.197", "H 2.463 1.854 2.294", "H 3.542 0.956 1.654", "H -2.154 1.852 2.474", "H -1.694 -3.333 -2.686"], "saddle 3": ["O 0.121 2.618 -1.789", "Si 0.368 2.164 -0.249", "O 1.813 1.563 0.139", "F 0.320 3.570 0.530", "O -0.895 1.307 0.411", "Si -1.025 -0.662 0.000", "O -0.072 -0.148 -1.266", "O -0.342 -0.969 1.468", "O -2.652 -0.528 -0.157", "O 1.294 -3.223 -0.356", "O -0.973 -2.374 -0.388", "O 2.779 -1.014 -0.288", "O -2.426 2.236 2.209", "H 0.011 1.901 -2.433", "H 2.078 0.636 -0.070", "H 0.427 -0.808 -1.768", "H -1.494 1.719 1.144", "H -3.040 0.358 -0.116", "H -3.076 2.858 1.841", "H -0.115 -0.207 2.019", "H 1.498 -3.727 -1.163", "H 0.182 -2.862 -0.397", "H -1.466 -2.665 -1.171", "H 3.297 -0.956 -1.109", "H 3.445 -1.111 0.414", "H -1.957 2.738 2.896", "H 1.900 -2.416 -0.352"], "the products' complex": ["O -2.187 1.952 0.148", "Si -0.780 2.426 -0.552", "O -0.449 1.706 -1.960", "F -0.935 3.984 -0.898", "O 0.356 2.193 0.580", "Si 1.968 -0.854 -0.558", "O 3.087 -1.767 -1.307", "O 2.421 0.715 -0.383", "O 0.562 -0.740 -1.375", "O 1.769 -1.478 0.943", "O -1.575 -2.147 -0.526", "O 0.018 0.053 2.514", "O -2.157 -0.427 1.372", "H -3.035 2.180 -0.267", "H -0.094 0.784 -1.900", "H 3.256 -1.653 -2.255", "H 3.322 0.925 -0.089", "H -0.208 -1.312 -1.116", "H 0.676 -0.549 2.098", "H 1.213 1.799 0.282", "H 1.758 -2.438 1.081", "H -1.371 -3.038 -0.195", "H -2.277 -2.271 -1.187", "H -1.251 -0.289 1.903", "H 0.192 0.920 2.092", "H -1.980 -1.119 0.656", "H -2.298 0.444 0.898"], "saddle 4": ["O -2.710 -0.461 0.839", "Si -1.595 -1.387 0.107", "O -1.711 -1.390 -1.523", "F -1.777 -2.897 0.616", "O -0.154 -0.859 0.508", "Si 1.400 -0.364 0.584", "O 1.653 1.218 0.189", "O 2.378 -1.107 1.670", "O 1.911 -1.056 -0.884", "O 0.745 0.609 2.533", "O -1.762 1.584 2.491", "O 0.402 -0.458 -2.874", "O 0.480 1.992 -2.242", "H -3.661 -0.621 0.736", "H -2.520 -1.680 -1.976", "H 1.545 1.865 0.902", "H 2.939 -1.813 1.312", "H 2.846 -0.945 -1.116", "H 0.945 1.876 -1.380", "H -0.476 -0.803 -2.545", "H 0.794 -0.011 3.276", "H -1.808 2.441 2.039", "H -2.213 0.953 1.892", "H 1.075 -0.775 -2.165", "H 0.389 0.576 -2.739", "H 1.067 2.542 -2.786", "H -0.182 0.974 2.538"], "intermediate 3": ["O -2.704 -0.386 0.774", "Si -1.623 -1.396 0.098", "O -1.720 -1.467 -1.532", "F -1.891 -2.872 0.667", "O -0.167 -0.923 0.493", "Si 1.349 -0.311 0.698", "O 1.578 1.266 0.212", "O 2.413 -1.117 1.676", "O 1.913 -0.973 -0.812", "O 0.747 0.457 2.413", "O -1.602 1.574 2.413", "O 0.439 -0.494 -2.789", "O 0.405 1.984 -2.198", "H -3.661 -0.515 0.680", "H -2.534 -1.737 -1.988", "H 1.477 1.953 0.887", "H 2.963 -1.774 1.224", "H 2.833 -0.769 -1.039", "H 0.868 1.864 -1.334", "H -0.438 -0.867 -2.499", "H 0.777 -0.158 3.164", "H -1.597 2.439 1.975", "H -2.126 0.987 1.826", "H 1.105 -0.757 -2.019", "H 0.373 0.533 -2.687", "H 0.986 2.548 -2.732", "H -0.162 0.910 2.429"], "saddle 5": ["O 2.126 0.628 -1.394", "Si 1.413 -0.787 -1.012", "O 2.470 -1.840 -0.323", "F 0.948 -1.463 -2.397", "O 0.185 -0.633 -0.021", "Si -0.574 0.501 1.062", "O 0.300 -0.260 2.340", "O -1.269 1.520 2.273", "O -2.078 -0.112 0.535", "O 0.069 1.785 0.146", "O -2.425 -0.232 -1.957", "O -1.047 1.819 -2.419", "O 1.872 -2.091 2.249", "H 1.679 1.386 -0.965", "H 3.314 -2.074 -0.738", "H 0.158 0.098 3.231", "H -1.871 2.207 1.956", "H -2.850 0.253 0.994", "H -0.585 1.923 -1.552", "H 1.420 -2.936 2.421", "H -0.030 2.660 0.550", "H -2.027 -1.038 -2.333", "H -2.313 -0.269 -0.916", "H -0.343 1.712 -3.079", "H -1.847 0.593 -2.261", "H 2.206 -2.124 1.307", "H 1.098 -1.225 2.301"], "intermediate 4": ["O 2.197 -0.371 -1.473", "Si 0.718 0.091 -2.019", "O -0.224 -1.200 -2.401", "F 0.954 0.923 -3.375", "O 0.009 0.927 -0.907", "Si -0.791 1.829 0.371", "O 0.575 1.515 1.364", "O -0.834 3.213 -0.576", "O -2.009 0.624 0.363", "O -1.636 2.631 1.659", "O 0.266 -2.499 1.513", "O -1.614 -1.757 -0.199", "O 1.989 -0.511 1.179", "H 2.798 -0.912 -2.010", "H 0.052 -1.858 -3.059", "H 0.469 1.839 2.272", "H -0.406 3.113 -1.438", "H -2.717 0.783 1.006", "H -1.160 -1.722 -1.088", "H 1.382 -1.298 1.342", "H -1.478 3.583 1.707", "H -0.931 -2.098 0.460", "H -0.064 -2.555 2.427", "H -1.816 -0.741 0.059", "H 0.638 -3.378 1.322", "H 2.242 -0.543 0.213", "H 1.392 0.369 1.289"], "saddle 6": ["O 1.260 0.128 -1.994", "Si 1.491 -1.013 -0.837", "O 1.660 -2.523 -1.400", "F 2.908 -0.705 -0.145", "O 0.346 -0.767 0.278", "Si -1.556 -1.261 0.149", "O -1.347 -2.080 1.579", "O -3.232 -1.559 0.039", "O -1.082 -1.973 -1.289", "O -0.274 2.056 -1.032", "O 1.120 3.059 0.951", "O 0.777 0.705 2.146", "O -1.790 0.418 0.137", "H 1.805 0.165 -2.796", "H 0.814 -2.924 -1.669", "H -0.433 -2.149 1.890", "H -3.513 -2.454 0.277", "H -1.809 -2.340 -1.814", "H 0.273 2.515 -0.316", "H 0.592 -0.017 1.248", "H 0.351 1.450 -1.530", "H 0.737 3.839 1.388", "H 2.036 3.301 0.734", "H 0.964 1.619 1.782", "H 1.565 0.421 2.641", "H -2.726 0.674 0.123", "H -0.936 1.416 -0.540"]}, "notes_on_the_results": {"doubts": ["For saddle 3: a further imaginary mode of 110i cm⁻¹ remained, though it was pushed along that mode and relaxed again."]}, "run_times": ["search by a learned potential (OrbMol-v2) plus a model of solvation (27 atoms): 622 s on 32 vCPUs (Intel Xeon).", "convergence of saddles, with the descents to their ends, by B3LYP-D4 in C-PCM water, in PySCF, 11 runs (27 atoms): 468 to 2,452 s each on 8 vCPUs (AMD EPYC, Intel Xeon).", "relaxation of the lowest candidates by B3LYP-D4 in C-PCM water, in PySCF, 7 runs (14 to 27 atoms): 283 to 564 s each on 8 vCPUs (AMD EPYC, Intel Xeon).", "vibrations by B3LYP-D4 in C-PCM water, in PySCF, 12 runs (27 atoms): 406 to 866 s each on 32 vCPUs (AMD EPYC, Intel Xeon).", "def2-TZVPD single points in PySCF, in four functionals in SMD water, and in ωB97M-V also in C-PCM and a vacuum, 16 runs (27 atoms): 395 to 738 s each on 8 vCPUs (AMD EPYC, Intel Xeon).", "search by a learned potential (OrbMol-v2) plus a model of solvation, 2 runs (13 to 14 atoms): 110 to 310 s each on 16 vCPUs (AMD EPYC, Intel Xeon).", "vibrations by B3LYP-D4 in C-PCM water, in PySCF (14 atoms): 184 s on 16 vCPUs (AMD EPYC).", "relaxation of the lowest candidates by B3LYP-D4 in C-PCM water, in PySCF, 4 runs (3 to 13 atoms): 17 to 107 s each on 4 vCPUs (AMD EPYC).", "vibrations by B3LYP-D4 in C-PCM water, in PySCF, 4 runs (3 to 13 atoms): 7 to 149 s each on 4 vCPUs (AMD EPYC, Intel Xeon).", "search by a learned potential (OrbMol-v2) plus a model of solvation, 3 runs (3 to 9 atoms): 10 to 208 s each on 4 vCPUs (AMD EPYC).", "def2-TZVPD single points in PySCF, in four functionals in SMD water, and in ωB97M-V also in C-PCM and a vacuum, 5 runs (3 to 14 atoms): 18 to 247 s each on 4 vCPUs (AMD EPYC, Intel Xeon)."]}